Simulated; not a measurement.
{"formula": "Li4Ba3Sb4", "space_group": "Immm", "property": "electric field gradients and quadrupole couplings", "method": {"name": "r²SCAN+rVV10", "program": "dft", "known_error": "In our tests on 74 crystals, 83 quadrupole couplings of various elements lay typically 10% from the measured ones, and within 25% four times in five, though small ones can be far off."}, "notes": ["The gradients are for atoms at rest. Vzz is the tensor's principal value of largest size. A coupling is the size of eQVzz/h, for the isotope's tabulated quadrupole moment Q (Stone, IAEA, INDC(NDS)-0833, 2021). A site's number counts its element's sites in the structure's order.", "Spin–orbit coupling is left out, which can move the gradients at and beside Sb. In our tests it moved some heavy elements' by next to nothing, and Bi's in Bi₂Se₃ by over half."], "caution": "Some of these results are doubtful; see the notes after them.", "structure": {"cell": {"a": 5.006, "b": 7.627, "c": 16.466}, "sites": [["Li", "8l", 0, 0.3065, 0.3246], ["Ba", "2a", 0, 0, 0], ["Ba", "4j", 0.5, 0, 0.3677], ["Sb", "4h", 0, 0.1854, 0.5], ["Sb", "4i", 0, 0, 0.2131]], "relaxed_in": "r²SCAN+rVV10", "starting_structure": "a calculated one from the Materials Project"}, "values": {"sites": {"Li": {"Vzz_1e21_V_per_m2": 0.04}, "Ba1": {"Vzz_1e21_V_per_m2": 7.1, "asymmetry": 0.55, "isotope": "137Ba", "quadrupole_coupling_size_MHz": 40.5, "highest_NQR_line_MHz": 21.3}, "Ba2": {"Vzz_1e21_V_per_m2": 5.92, "asymmetry": 0.45, "isotope": "137Ba", "quadrupole_coupling_size_MHz": 33.8, "highest_NQR_line_MHz": 17.5}, "Sb1": {"Vzz_1e21_V_per_m2": 42.7, "asymmetry": 0.22, "Vzz_axis": "along b (towards a neighbouring Sb)", "isotope": "121Sb", "quadrupole_coupling_size_MHz": 561, "highest_NQR_line_MHz": 167}, "Sb2": {"Vzz_1e21_V_per_m2": -7.72, "asymmetry": 0.7, "Vzz_axis": "along c", "isotope": "121Sb", "quadrupole_coupling_size_MHz": 101, "highest_NQR_line_MHz": 28.2}}}, "ground_state": {"method": "r²SCAN+rVV10", "program": "dft", "energy_above_hull_meV_per_atom": 0, "magnetic_order": "none"}, "notes_on_the_results": {"notes": ["By Löwdin's projections, Sb1's p orbital along the axis of Vzz holds 0.95 electrons, and the two across it 1.44 each on average; Sb2's p orbital along the axis of Vzz holds 1.46 electrons, and the two across it 1.46 each on average. These counts move charge from anions to cations, so they compare only between sites with like neighbours, and to about 0.03 electron. In our tests such counts followed large changes of a gradient, but not always those of about 10%.", "At Li, Ba1 and Ba2, a coarser mesh of k-points may change the gradient by up to a quarter, or by 0.04 × 10²¹ V/m² where it is small.", "At Li the asymmetry comes out as 0.54, and 7Li's coupling and highest NQR line as 0.038 and 0.02 MHz. Only Vzz is given as a value, and it shows only that the gradient is near zero, since in a metal so small a one may be mostly the k-mesh's noise.", "The remaining notes are on the crystal's structure and ground state.", "The ground state's bands, in r²SCAN+rVV10, touch or overlap only slightly, and that functional can close a real gap."]}, "run_times": {"this_property": ["r²SCAN+rVV10 single point with electric field gradients, 2 runs (11 atoms): 14 s (320 k-points) and 20 s (648 k-points) on 16 vCPUs (AMD EPYC).", "r²SCAN+rVV10 single point (11 atoms, 320 k-points): 15 s on 16 vCPUs (AMD EPYC).", "Together these used 13 vCPU-minutes."]}}